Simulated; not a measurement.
{"formula": "ZnSnAs2", "space_group": "I-42d", "property": "Raman spectrum", "method": {"name": "harmonic modes at Γ, from force constants by displacements in r²SCAN+rVV10, and Born charges and Raman tensors by perturbation theory in r²SCAN, with Placzek's formula for a powder's areas at 532 nm and 300 K, off resonance", "program": "The DFT code, with our own scripts for the modes, their symmetries and their areas", "known_error": "In our tests on 40 insulators, half of 110 measured Raman lines were met within 1.4%, and nine in ten within 7%."}, "notes": ["Strongest means of largest area. Widths aren't calculated, and a narrow line may stand taller.", "Stability away from Γ wasn't calculated.", "The values leave out spin–orbit coupling.", "The remaining notes are on the crystal's structure and ground state.", "The ground state's two gaps alone don't show whether spin–orbit coupling has inverted the bands."], "caution": "Some of these results are doubtful; see the notes after them.", "values": {"lines_allowed_by_symmetry": 13, "strongest_line_cm-1": null, "strongest_line_percent_of_area": null, "strongest_line_efficiency_1e-9_per_cm_per_sr": null, "total_efficiency_1e-9_per_cm_per_sr": null, "lines": [{"frequency_cm-1": 63, "symmetry": "E", "area_percent_of_strongest": null, "kinetic_energy_and_motion": "As 37%, Sn 33%, Zn 30%"}, {"frequency_cm-1": 91, "symmetry": "E", "area_percent_of_strongest": null, "kinetic_energy_and_motion": "As 37%, Sn 33%, Zn 30%"}, {"frequency_cm-1": 167, "symmetry": "E", "area_percent_of_strongest": null, "kinetic_energy_and_motion": "Zn 67%, Sn 32%"}, {"frequency_cm-1": 187, "symmetry": "A1", "area_percent_of_strongest": null, "kinetic_energy_and_motion": "As 100%"}, {"frequency_cm-1": 227, "symmetry": "E", "area_percent_of_strongest": null, "kinetic_energy_and_motion": "As 64%, Sn 26%; stretches Sn–As"}, {"frequency_cm-1": 231, "symmetry": "B2", "area_percent_of_strongest": null, "kinetic_energy_and_motion": "As 62%, Sn 32%; stretches Sn–As"}, {"frequency_cm-1": 232, "symmetry": "E", "area_percent_of_strongest": null, "kinetic_energy_and_motion": "As 56%, Sn 30%; stretches Sn–As"}, {"frequency_cm-1": 237, "symmetry": "B1", "area_percent_of_strongest": null, "kinetic_energy_and_motion": "As 70%, Zn 18%; stretches Zn–As and Sn–As"}, {"frequency_cm-1": 241, "symmetry": "B2", "area_percent_of_strongest": null, "kinetic_energy_and_motion": "As 62%, Zn 37%; stretches Zn–As"}], "other_lines_cm-1": [81, 86, 193, 226], "optical_modes_by_where_symmetry_allows_them": {"Raman": "A1 + 3B1", "Raman and infrared": "3B2 + 6E", "neither Raman nor infrared": "2A2"}, "mean_electronic_permittivity": null}, "structure": {"cell": {"a": 5.84, "c": 11.715}, "sites": [["Zn", "4a", 0, 0, 0], ["Sn", "4b", 0, 0, 0.5], ["As", "8d", 0.2262, 0.25, 0.125]], "relaxed_in": "r²SCAN+rVV10", "starting_structure": "a measured one from the Crystallography Open Database"}, "ground_state": {"method": "r²SCAN+rVV10", "program": "dft", "energy_above_hull_meV_per_atom": 0, "magnetic_order": "none"}, "notes_on_the_results": {"notes": ["Of the 13 lines, 9 are described in full.", "In r²SCAN+rVV10 the least direct gap is only 0.37 eV, which is too small for us to rely on a response of third order.", "The response to a field didn't converge with the k-points.", "The DFT code puts the error of ε∞ at 3.9. So the lines' areas, the permittivity and any longitudinal frequency are unsettled, and nothing that rests on them counts as a value.", "By the unsettled areas, the line of largest area, at 187 cm⁻¹ and of symmetry A1, has an efficiency of 23294 × 10⁻⁹ per cm and steradian, and 36% of the area of all the transverse lines. Together, they have 64432 in the same unit.", "The Raman tensors hadn't quite settled with the k-points and the real-space grids. The DFT code bounds their error by 16% of the largest entry, and a strength goes as their square.", "With a least direct gap of only 0.37 eV in r²SCAN+rVV10, the Raman strengths are rough, and in our test a gap of 1.2 eV gave ZnO the wrong strongest line. They grow fast as a gap narrows, so any error in the gap shows in them, and a laser of 2.33 eV that is near the real gap, or above it, gives other strengths, by resonance.", "Polar modes are given at their transverse frequencies, with only the Raman area that is scattered near those. Their longitudinal and oblique waves scatter at other frequencies, up to 252 cm⁻¹, and are left out of the lines, the total and the shares.", "The remaining notes are on the crystal's structure and ground state.", "In r²SCAN+rVV10, a gap as narrow as this crystal's is often half the real one, or less."]}, "run_times": {"this_property": ["r²SCAN+rVV10 finite-difference Γ-point phonons with their ground state (8 atoms, 200 k-points): 3.3 min on 16 vCPUs (Intel Xeon).", "r²SCAN DFPT permittivity and Born charges with their ground state, 2 runs (8 atoms): 29 min (200 k-points, 7,488-point k-mesh for the field's response in a reduced basis) and 57 min (800 k-points, 13,600-point k-mesh for the field's response in a reduced basis) on 32 vCPUs (AMD EPYC).", "r²SCAN DFPT Raman tensors and χ⁽²⁾ with their ground state (8 atoms, 4×4×4 k-mesh, 2,016-point k-mesh for the field's response in a reduced basis): 40 min on 32 vCPUs (AMD EPYC).", "r²SCAN single point (8 atoms, 200 k-points): 13 s on 4 vCPUs (Intel Xeon).", "Together these used 68 vCPU-hours."]}}